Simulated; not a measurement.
{"formula": "Pd2PtGa", "space_group": "P4/mmm", "property": "electric field gradients and quadrupole couplings", "method": {"name": "r²SCAN", "program": "our DFT code", "known_error": "These runs use's own PAW data, which differ from the ground state's."}, "notes": ["The gradients are for atoms at rest. Vzz is the tensor's principal value of largest size. A coupling is the size of eQVzz/h, for the isotope's tabulated quadrupole moment Q (Stone, IAEA, INDC(NDS)-0833, 2021).", "Spin–orbit coupling is left out, which can move the gradients at and beside Pt. In our tests it moved some heavy elements' by next to nothing, and Bi's in Bi₂Se₃ by over half.", "We haven't compared a gradient at Pt with measurement, so the known error doesn't cover it."], "caution": "Some of these results are doubtful; see the notes after them.", "values": {"sites": {"Pd": {"Vzz_1e21_V_per_m2": -4.5, "asymmetry": 0.38, "isotope": "105Pd", "quadrupole_coupling_size_MHz": 71.8, "highest_NQR_line_MHz": 21.0}, "Pt": {"Vzz_1e21_V_per_m2": -12.7, "asymmetry": 0.0, "Vzz_axis": "along c"}, "Ga": {"Vzz_1e21_V_per_m2": 0.72, "asymmetry": 0.0, "isotope": "69Ga", "quadrupole_coupling_size_MHz": 2.99, "highest_NQR_line_MHz": 1.5}}}, "structure": {"cell": {"a": 3.876, "c": 3.924}, "sites": [["Pd", "2e", 0, 0.5, 0.5], ["Pt", "1a", 0, 0, 0], ["Ga", "1c", 0.5, 0.5, 0]], "relaxed_in": "r²SCAN", "starting_structure": "a calculated one from the Alexandria database"}, "ground_state": {"method": "r²SCAN", "program": "our DFT code", "energy_above_hull_meV_per_atom": 47, "magnetic_order": "none"}, "notes_on_the_results": {"notes": ["By Löwdin's projections in our DFT code, Pt's d orbitals hold 9.02 electrons, and dxy + dx²−y² − (dxz + dyz)/2 − dz² is 0.00, with z along the axis of Vzz. These counts move charge from anions to cations, so they compare only between sites with like neighbours, and to about 0.03 electron. A positive imbalance makes Vzz more positive, but uneven p orbitals, which aren't counted, often outweigh it.", "The gradient at Pd and Pt is what is left of large parts that cancel. In our repeats of gradients over 0.3 × 10²¹ V/m² that passed our other checks, our DFT code's and VASP's sizes differed by over a quarter at 3 of 36 sites of Pd.", "At Pd and Ga, a coarser mesh of k-points may change the gradient by up to a quarter, or by 0.04 × 10²¹ V/m² where it is small.", "The remaining notes are on the crystal's structure and ground state.", "Another structure of this formula, one from Alexandria in space group Fmmm, lies 39 meV per atom below the crystal."]}, "run_times": {"this_property": ["Our DFT code, r²SCAN single point with electric field gradients (4 atoms, 16,758 k-points): 67 s on 4 vCPUs (Intel Xeon).", "Our DFT code, r²SCAN single point with electric field gradients on a coarser k-mesh as a check (4 atoms, 6,656 k-points): 40 s on 4 vCPUs (Intel Xeon).", "Our DFT code, r²SCAN single point (4 atoms, 3,456 k-points): 37 s on 4 vCPUs (Intel Xeon).", "Together these used 9.6 vCPU-minutes."]}}